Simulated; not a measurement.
{"formula": "BaSrCu2O4", "space_group": "Amm2", "property": "surface energy and band edges", "of": {"face": "(1 0 0)", "terminations": ["BaCuO2, with SrCuO2 at 1.99 Å beneath it as cut", "SrCuO2, with BaCuO2 at 1.99 Å beneath it as cut"]}, "method": {"name": "r²SCAN on a slab, with HSE06 for the band edges that are marked so", "program": "dft", "known_error": "Magnets with a gap are untested, and on ten faces of other crystals ionisation energies were on average 0.8 eV too low in r²SCAN and 0.4 eV off in HSE06, and up to 1.7 and 1.1 too low."}, "notes": ["The slab was started in the crystal's magnetic order, and no other was tried at the face.", "The band edges are the crystal's own, and leave out the face's states in the gap, which either side may hold.", "The moments are sizes, for each element's outermost atoms, however deep those lie. Each is within a sphere whose radius is about 0.4 of its atom's shortest bond, so a change in that bond at the face changes the value by that alone.", "The slab's two sides differ, so its energy and stress are their means, and any pair of numbers is in the order of the terminations.", "The slab's atoms weren't shaken in DFT, so any distortion that orders the orbitals at the face may have been missed. In our tests with a U on six faces whose ions have a choice of orbitals, shaking lowered two surface energies, by 12 and 23%.", "The slab is bare and stoichiometric. A learned potential (PET-OMat) chose its cut and starting positions, from which r²SCAN relaxed it, with its middle held. A reconstruction may have been missed.", "The remaining notes are on the crystal's structure and ground state.", "r²SCAN can choose the wrong magnetic order, or give one to a crystal that really has none."], "caution": "Some of these results are doubtful; see the notes after them.", "values": {"mean_surface_energy_J_per_m2": 0.85, "ionisation_energy_eV": [3.4, 4.09], "electron_affinity_eV": [2.42, 3.11], "ionisation_energy_hse06_eV": [4.01, 4.73], "electron_affinity_hse06_eV": [0.91, 1.62], "empty_surface_states_below_conduction_bottom_eV": 0.25, "mean_tensile_surface_stress_averaged_over_directions_N_per_m": 1.5, "outer_atoms_move_out_from_slab_middle_A": [{"O": {"least": -0.24, "greatest": -0.03}, "Cu": -0.12, "Ba": 0.05}, {"O": -0.04, "Sr": -0.14, "Cu": -0.06}], "moment_within_spheres_of_topmost_atoms_μB": [{"Cu": 0.36}, {"Cu": 0.41}], "their_moment_within_spheres_in_the_crystal_μB": [{"Cu": 0.47}, {"Cu": 0.49}]}, "structure": {"cell": {"a": 3.974, "b": 3.785, "c": 16.406}, "sites": [["Ba", "2a", 0, 0, 0], ["Sr", "2b", 0.5, 0, 0.3319], ["Cu", "2a", 0, 0, 0.7288], ["Cu", "2b", 0.5, 0, 0.6064], ["O", "2a", 0, 0, 0.6151], ["O", "2a", 0, 0, 0.8427], ["O", "2b", 0.5, 0, 0.4887], ["O", "2b", 0.5, 0, 0.7226]], "relaxed_in": "r²SCAN", "starting_structure": "a calculated one from the Open Quantum Materials Database", "slab": {"atoms": 80, "thickness_A": 19.9, "surface_cell": {"a": 7.57, "b": 8.42, "gamma": 77.0}}}, "ground_state": {"method": "r²SCAN", "program": "dft", "energy_above_hull_meV_per_atom": 21, "magnetic_order": "antiferromagnetic"}, "notes_on_the_results": {"notes": ["HSE06 changes the step in potential across the face by 0.5 eV, far more than usual, so its band edges are less sure.", "The cut breaks 6.4 Ba–O (2.75 Å), 6.4 Cu–O (1.99 to 2.00 Å) and 6.4 Sr–O (2.75 Å) bonds per nm², for the two new faces together.", "Another cut of this face gives 0.87 J/m², as the mean of its two sides.", "The remaining notes are on the crystal's structure and ground state.", "Without a U, the gap in r²SCAN of a compound with moments on an open d shell can be several times too narrow."]}, "run_times": {"this_property": ["The learned potential PET-OMat, first guess at the structure, which DFT may not use (16 atoms): 11 s on 4 vCPUs (AMD EPYC).", "The learned potential PET-OMat, screening and relaxations of candidate slabs, 4 runs: from 59 s (at most 96 atoms, 1 face) to 3.6 min (at most 96 atoms, 13 faces) on 16 vCPUs, summing to 7.9 min.", "r²SCAN relaxation in a fixed cell, 8 runs (spin-polarised, cell with vacuum): from 76 s (32 atoms, 25 k-points, 4 steps) to 14 min (128 atoms, 5 k-points, 6 steps) on 16 vCPUs (Intel Xeon), summing to 38 min.", "r²SCAN relaxation in a fixed cell, 2 runs (192 atoms, 5 k-points, spin-polarised, cell with vacuum): 14 min (7 steps) and 14 min (6 steps) on 32 vCPUs (Intel Xeon).", "r²SCAN single point, 19 runs (spin-polarised): from 26 s (32 atoms, 9 k-points, cell with vacuum) to 29 min (192 atoms, 6 k-points, cell with vacuum) on 16 vCPUs, summing to 1.7 h.", "r²SCAN single point with band energies, 6 runs (spin-polarised): from 18 s (16 atoms, 96 k-points, bands at 1 k-point) to 63 min (192 atoms, 6 k-points, bands at 14 k-points, cell with vacuum) on 16 vCPUs, summing to 2.3 h.", "r²SCAN single point with band energies (16 atoms, 36 k-points, bands at 1 k-point, spin-polarised): 42 s on 4 vCPUs (Intel Xeon).", "HSE06 single point with band energies (16 atoms, 36 k-points, bands at 7 k-points, spin-polarised): 1.9 min on 16 vCPUs (Intel Xeon).", "HSE06 single point, 3 runs (spin-polarised, cell with vacuum): from 2.3 min (32 atoms, 9 k-points) to 8.6 min (48 atoms, 6 k-points) on 16 vCPUs (Intel Xeon), summing to 18 min.", "Together these used 98 vCPU-hours.", "These runs were for 5 cuts of its faces together."]}}